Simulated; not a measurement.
{"material": "amorphous P₁₀Se₆₀Te₃₀", "nominal_atomic_percent": {"P": 10.0, "Se": 60.0, "Te": 30.0}, "how_its_cells_were_made": "A learned potential (a NEP) cooled 6 melts of about 100 atoms (starting temperature 1200 K) at 0.7 K/ps, under 0.3 GPa, and another, PET-MAD, annealed them. VASP, in r²SCAN+rVV10 without spin, then relaxed each glass's atoms and volume at 0 K. The melts were cooled under a load, which was chosen to bring six trial glasses near their measured densities. So fast a quench leaves more disorder than a real glass has, and the composition may really crystallise or unmix.", "cell": "Number 5 of 6. One cell's values scatter about the glass's.", "atoms_in_the_cell": {"P": 10, "Se": 60, "Te": 30}, "structure": {"method": "A learned potential's quench, last relaxed in r²SCAN+rVV10 by our DFT code.", "cubic_cell_side_angstrom": 14.779, "positions_angstrom": {"P": [[7.34, 0.37, 4.56], [13.84, 14.26, 10.29], [1.74, 9.12, 7.67], [6.0, 11.77, 12.13], [3.25, 4.35, 8.46], [13.65, 3.92, 13.1], [12.23, 8.38, 0.65], [5.4, 2.14, 9.77], [0.25, 11.75, 8.9], [0.87, 3.08, 1.06]], "Se": [[12.95, 12.71, 8.8], [0.28, 1.26, 14.62], [8.68, 1.13, 7.88], [7.84, 7.87, 13.05], [6.24, 11.34, 14.34], [1.66, 7.59, 6.0], [7.25, 12.79, 7.74], [12.62, 13.13, 2.85], [3.53, 10.12, 8.14], [3.51, 3.28, 10.43], [6.7, 10.39, 10.57], [6.29, 4.51, 14.09], [0.07, 10.52, 7.0], [8.52, 3.72, 4.76], [0.49, 3.42, 11.7], [6.73, 2.49, 3.78], [2.97, 2.86, 1.43], [13.14, 7.78, 2.65], [0.84, 0.37, 9.41], [9.51, 9.74, 3.4], [1.63, 9.21, 1.61], [1.1, 4.87, 8.21], [6.23, 5.81, 9.4], [12.88, 0.66, 3.24], [4.05, 6.44, 8.79], [4.13, 3.39, 6.75], [3.31, 8.61, 4.56], [14.55, 9.61, 3.03], [0.17, 13.65, 5.53], [5.11, 9.22, 0.28], [10.45, 7.27, 0.44], [12.89, 2.03, 14.21], [2.39, 13.75, 6.26], [12.17, 11.95, 4.84], [6.48, 2.14, 11.76], [4.44, 0.06, 9.49], [11.97, 5.04, 12.47], [13.34, 2.4, 6.51], [3.03, 12.87, 13.55], [3.32, 12.06, 4.93], [13.75, 7.89, 13.78], [9.13, 6.91, 11.39], [10.5, 0.05, 6.69], [6.95, 13.79, 2.76], [3.05, 12.73, 2.69], [9.4, 5.03, 8.23], [6.99, 13.67, 12.05], [9.15, 8.17, 7.04], [12.22, 1.08, 10.33], [14.46, 3.45, 2.84], [4.67, 6.73, 4.15], [11.5, 10.09, 12.31], [12.99, 6.16, 6.95], [14.15, 13.23, 12.14], [3.77, 11.67, 11.7], [2.84, 0.27, 12.65], [0.22, 4.95, 14.66], [0.3, 10.08, 10.57], [6.38, 5.58, 1.49], [0.61, 8.06, 9.37]], "Te": [[12.45, 5.41, 9.38], [10.84, 8.65, 10.36], [6.69, 8.64, 7.66], [11.2, 3.69, 1.65], [5.45, 10.19, 2.65], [6.61, 10.91, 6.08], [5.52, 14.6, 7.21], [11.12, 13.97, 13.23], [9.28, 10.98, 0.57], [9.51, 5.39, 3.0], [4.56, 1.89, 13.59], [9.36, 2.85, 9.58], [0.62, 0.89, 3.91], [7.1, 4.88, 7.06], [12.02, 10.94, 0.67], [5.54, 8.22, 11.96], [1.09, 2.82, 6.1], [14.0, 2.84, 9.37], [9.37, 2.86, 14.48], [4.25, 5.82, 13.26], [9.83, 0.47, 4.25], [9.21, 0.21, 0.31], [9.45, 11.83, 12.49], [7.23, 8.39, 3.75], [12.01, 4.35, 5.47], [0.63, 9.82, 14.11], [4.01, 6.58, 1.42], [9.53, 11.62, 5.19], [10.26, 10.31, 7.82], [4.59, 14.72, 2.28]]}}, "density": {"method": "The volume that VASP's r²SCAN+rVV10 gave after the learned potential's quench.", "known_error": "It was about 4% under the measured density in 32 chalcogenide glasses and films.", "g_per_cm3": 4.57}, "thermal_conductivity": {"method": "Calculated by the harmonic theory of Allen and Feldman, in r²SCAN+rVV10 without spin, by our plane-wave PAW DFT code. That relaxed the cell's atoms again at its volume, to 0.003 eV/Å, and found its force constants by perturbation theory, at 300 eV and Γ. They were interpolated to 4×4×4 wavevectors, with the long-ranged forces of the Born charges. A mode's diffusivity sums its couplings to the others by the heat flux, and we gave that sum's delta function a Gaussian's standard deviation of 0.34 meV, which is four spacings of the lower half of the modes. The modes have Bose–Einstein statistics, and the structure is frozen at every temperature. Anharmonicity, the long free paths of sound waves, any electrons' heat and a film's interfaces are left out.", "known_error": "It usually reads low, and it failed its check on changes. For about 35 chalcogenide glasses and films at room temperature, it gave a median of about 0.75 of the measured value, and 0.6 to 1.15 for eight in ten. Most bulk selenides read about 0.7, as did Ge₂Sb₂Te₅, the best-measured film, while one laboratory's films and two Te-rich glasses mostly read high. It followed the changes among bulk Ge–Ga–Se glasses, but among like tellurides it did worse than assuming none. Other temperatures are unchecked, and many such glasses soften or crystallise below 600 K.", "at_300_k_w_per_m_k": 0.118, "along_x_y_and_z_at_300_k_w_per_m_k": [0.113, 0.123, 0.12], "by_temperature_w_per_m_k": {"100 K": 0.111, "150 K": 0.115, "200 K": 0.117, "250 K": 0.118, "300 K": 0.118, "400 K": 0.119, "500 K": 0.119, "600 K": 0.119}}, "dielectric_response": {"method": "Perturbation theory in r²SCAN+rVV10 by our DFT code, on one shifted k-point, with the ions' part from the harmonic modes at Γ. One soft mode can dominate that part in a cell.", "known_error": "These weren't checked against measurements, and defect levels in a quenched cell's gap can inflate them. In 99 chalcogenide cells the electronic constant was a median 6% above that of a method in VASP, and the static one 9%. In this cell, the program warned that the k-points may be too few for this response.", "electronic_dielectric_constant": 10.7, "static_dielectric_constant": 20.4, "mean_born_charges_e": {"P": 2.06, "Se": -0.76, "Te": 0.84}}, "run_times": ["r²SCAN+rVV10 relaxation, perturbation theory with a field and Allen–Feldman sums in our DFT code (100 atoms): 1,407 s on 16 vCPUs (AMD EPYC)."]}